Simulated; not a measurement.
{"formula": "Y2IrAg", "space_group": "Fm-3m", "property": "plasma frequency and Fermi velocity", "method": {"name": "r²SCAN", "program": "The DFT code and BoltzTraP2 26.3.1", "known_error": "In our tests on 28 metals, its plasma frequencies missed the measured ones by 13% in the median and were mostly too high, most of all in the magnets Fe and FeSn, at 1.7 and 2.6 times the measured."}, "notes": ["BoltzTraP2 interpolated the bands from 84 irreducible k-points. The sums over the Fermi surface are at 300 K, without spin–orbit coupling. The plasma frequency is Drude's, unscreened. All electrons are taken to have one mean free path λ, which isn't calculated. Correlations that make electrons heavier are left out."], "structure": {"cell": {"a": 7.007}, "sites": [["Y", "8c", 0.25, 0.25, 0.25], ["Ir", "4a", 0, 0, 0], ["Ag", "4b", 0.5, 0.5, 0.5]], "relaxed_in": "r²SCAN", "starting_structure": "a calculated one from the Open Quantum Materials Database"}, "values": {"plasma_frequency_eV": 4.97, "rms_fermi_velocity_1e5_m_per_s": 6.01, "resistivity_times_mean_free_path_1e-16_ohm_m2": 12.2}, "ground_state": {"method": "r²SCAN", "program": "dft", "energy_above_hull_meV_per_atom": 15, "magnetic_order": "none"}, "notes_on_the_results": {"notes": ["On their own k-mesh, these sums have 0.56 states per eV and atom at the Fermi level."]}, "run_times": {"this_property": ["r²SCAN single point with band energies, 3 runs (4 atoms, 8×8×8 k-mesh): from 6 s (bands at 45 k-points) to 11 s (bands at 320 k-points) on 4 vCPUs (AMD EPYC), summing to 24 s.", "BoltzTraP2, band interpolation and Boltzmann transport, 2 runs (4 atoms, 2 bands): 6 s (45 irreducible k-points) and 6 s (84 irreducible k-points) on 4 vCPUs (AMD EPYC).", "Together these used 2.4 vCPU-minutes."]}}